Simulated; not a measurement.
{"formula": "Ba3HfF10", "space_group": "Cmcm", "property": "vacancy", "of": {"defect": "Ba vacancy", "charge": 0}, "method": {"name": "r²SCAN supercell, relaxed in a fixed cell", "program": "dft", "known_error": "In 25 pure metals the vacancy's energy was 0.3 eV from the measured one on average and up to 1.1 eV off, and five vacancies other than O's in compounds with a gap were 0.2 to 1.1 eV too low; no alloy or metallic compound was checked, and of magnetic compounds only two oxides, whose O vacancies were 0.3 and 0.9 eV too high."}, "notes": ["Only the neutral defect was calculated, though in a crystal with a gap a charged one may cost less.", "An element's sites are numbered in the order in which the structure lists them.", "The values leave out spin–orbit coupling.", "The remaining notes are on the crystal's structure and ground state.", "The gap of a halide in r²SCAN is typically 25 to 35% too narrow, by our tests."], "caution": "Some of these results are doubtful; see the notes after them.", "values": {"formation_energy_with_its_atom_put_in_its_element_eV": null, "element_as": null, "change_of_net_moment_muB": null}, "structure": {"cell": {"a": 10.964, "b": 13.302, "c": 6.084}, "sites": [["Ba", "4c", 0, 0.1117, 0.25], ["Ba", "8g", 0.2133, 0.3884, 0.25], ["Hf", "4c", 0, 0.68, 0.25], ["F", "8e", 0.1387, 0, 0], ["F", "8f", 0, 0.3976, 0.0394], ["F", "8g", 0.1621, 0.5961, 0.25], ["F", "16h", 0.1165, 0.2315, 0.5412]], "relaxed_in": "r²SCAN", "starting_structure": "a guess, made by putting other elements into another crystal's structure, and relaxing or resizing it with learned potentials"}, "ground_state": {"method": "r²SCAN", "program": "dft", "energy_above_hull_meV_per_atom": 4, "magnetic_order": "none"}, "notes_on_the_results": {"notes": ["Those differ slightly, which adds to the error of any difference between the runs, and can by itself fail a check.", "Its energy isn't settled. Of the 49 atoms over 5.1 Å away, it moves 2 by more than the 0.5 Å that is allowed. The largest such move is F's 0.93 Å, so the supercell may be too small for it, or the crystal unstable. In a supercell of 84 atoms that repeats every 10.6 Å, the calculation gave 14.31 eV for the vacancy on Ba2, against bcc Ba (space group Im-3m). A lone vacancy's energy in this crystal may be very different, so nothing here counts as a value. A learned potential (PET-OMat) gave DFT its first guess. Eight further starting structures for DFT had a new bond between two of the vacancy's anions. One of those gave the lowest form."]}, "run_times": {"this_property": ["The learned potential PET-OMat, relaxations of a supercell with a vacancy (83 atoms, 2 defect positions): 82 s on 16 vCPUs (Intel Xeon).", "r²SCAN relaxation in a fixed cell, 24 runs (4 k-points): from 27 s (83 atoms, 5 steps) to 3.4 min (83 atoms, spin-polarised, 20 steps) on 16 vCPUs (AMD EPYC), summing to 39 min.", "r²SCAN single point, 30 runs (83 atoms): from 25 s to 66 s (both of those: 4 k-points, spin-polarised) on 16 vCPUs (AMD EPYC), summing to 21 min.", "r²SCAN single point, 2 runs (28 atoms): 10 s (12 k-points) and 20 s (36 k-points) on 4 vCPUs (AMD EPYC).", "r²SCAN single point, 22 runs (83 atoms, 4 k-points, spin-polarised): 91 s to 28 min each on 16 vCPUs (AMD EPYC), summing to 76 min.", "Together these used 37 vCPU-hours.", "Its runs, timed or not, include those on the perfect crystal, but not any shared ones behind its element's energy."]}}